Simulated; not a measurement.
{"formula": "C2H3O3PPb", "space_group": "R-3", "property": "relaxed structure and formation energy", "method": {"name": "r²SCAN+rVV10", "program": "dft", "known_error": "On molecular and organic crystals with hydrogen in our tests, none with a Hubbard U, it put 14 formation energies 0.1 eV per atom below their measured enthalpies, and made volumes 5% too small, on average. Its competing phases and elements may have used any of our builds. Put on one zero, their energies agreed within 0.13 meV per atom in nine of ten, but about one magnetic run in fifty ended in another state."}, "notes": ["The values with spin–orbit coupling rest on a further run, with no atom moved. All the others leave it out. In our tests on four compounds of Pb, formation energies lay 0.12 eV per atom below measured enthalpies on average without the coupling, and 0.03 below with it.", "The hull is built from a list of measured and predicted phases of these elements, in the same method. Most of those were relaxed by a learned potential and then loosely by DFT, which in a few left the potential's cell as it was.", "Without spin–orbit coupling, which lowers free atoms of Tl, Pb, Bi and Po, the cohesive energy is too high.", "The formation energy leaves out zero-point energy, which matters with so much hydrogen.", "An organic compound can lie far above the hull and still keep, since its bonds change only over high barriers.", "The groups are judged by their atoms' distances, and leave out bonds to metals.", "A label such as H1 counts that element's sites, in the structure's order.", "Our list of phases has no other structure of this formula, so none was compared.", "The gap in r²SCAN+rVV10 is typically 20 to 30% too narrow, by our tests."], "values": {"formation_energy_eV_per_atom": -0.984, "energy_above_hull_meV_per_atom": 142, "cohesive_energy_eV_per_atom": 4.75, "band_gap_eV": 4.15, "gap_is_direct": false, "least_direct_gap_eV": 4.19, "density_g_per_cm3": 4.07, "volume_Å3_per_atom": 12.78, "magnetic_order": "none", "formation_energy_with_spin_orbit_eV_per_atom": -0.951, "band_gap_with_spin_orbit_eV": 4.11, "least_direct_gap_with_spin_orbit_eV": 4.11, "covalent_groups_of_non_metals_per_formula_unit": {"C2H3O3P": 1}, "dimensions_of_bonding": 3, "is_polar": false, "nearest_neighbours_Å": {"H–C": 1.08, "P–O": 1.53, "Pb–O": 2.27}, "neighbours": {"Pb": "6 O at 2.27 to 2.82 Å", "H1, H2 and H3": "1 C at 1.08 to 1.09 Å", "C1": "2 H at 1.08 and 1.09 Å (118° apart) and 1 C at 1.33 Å", "C2": "1 H at 1.09 Å, 1 C at 1.33 Å and 1 P at 1.79 Å (C–C–P 124°)", "P": "3 O (2 at 1.53 and 1 at 1.54 Å) and 1 C at 1.79 Å", "O1 and O3": "1 P at 1.53 Å and 2 Pb at 2.43 to 2.56 Å", "O2": "1 P at 1.54 Å and 2 Pb at 2.27 and 2.82 Å"}, "shortest_distances_of_other_pairs_Å": {"Pb–Pb": 3.98}, "lowest_mixture_of_other_formulas": [{"formula": "Pb2P2O7", "space_group": "P-1", "share_of_atoms": 0.471, "formation_energy_eV_per_atom": -2.182, "structure_is_from": "the Materials Project"}, {"formula": "CH4", "space_group": "I-43m", "share_of_atoms": 0.375, "formation_energy_eV_per_atom": -0.258, "structure_is_from": "the Materials Project"}, {"formula": "C", "share_of_atoms": 0.125}, {"formula": "Pb3P2", "space_group": "R-3m", "share_of_atoms": 0.023, "formation_energy_eV_per_atom": -0.034, "structure_is_from": "Alexandria"}, {"formula": "PbP7", "space_group": "P2_1/c", "share_of_atoms": 0.006, "formation_energy_eV_per_atom": -0.044, "structure_is_from": "the Materials Project"}], "energy_above_that_mixture_meV_per_atom": 142}, "measured": ["Measured at an unlisted temperature: a = 19.983 Å and c = 6.883 Å (Colodrero et al., Inorganic Chemistry, 2011; COD 4326747). The relaxed volume is 3.4% smaller. In the measured cell, the relaxed fractional coordinates put every atom but H within 0.17 Å of its measured place, and every H within 0.33 Å. A measured place of H is often rough, above all where it was found with X-rays, which hardly see H and put it too near the atom that it is bonded to.", "Measured: volume 13.22 Å³/atom (296 K, diffraction)."], "structure": {"cell": {"a": 19.703, "c": 6.841}, "sites": [["Pb", "18f", 0.0487, 0.4464, 0.3603], ["H", "18f", 0.0267, 0.0761, 0.3141], ["H", "18f", 0.0359, 0.8973, 0.8329], ["H", "18f", 0.0901, 0.8755, 0.3521], ["C", "18f", 0.0174, 0.1212, 0.2505], ["C", "18f", 0.0705, 0.1968, 0.2708], ["P", "18f", 0.0578, 0.4516, 0.8382], ["O", "18f", 0.009, 0.4045, 0.0137], ["O", "18f", 0.0159, 0.761, 0.9468], ["O", "18f", 0.0117, 0.474, 0.6973]], "relaxed_in": "r²SCAN+rVV10", "before_relaxation": {"source": "a measured one from the Crystallography Open Database", "space_group": "R-3", "cell": {"a": 19.983, "c": 6.883}, "sites": [["Pb", "18f", 0.0449, 0.4441, 0.3509], ["H", "18f", 0.0175, 0.0845, 0.2975], ["H", "18f", 0.0348, 0.8874, 0.8154], ["H", "18f", 0.0925, 0.888, 0.3196], ["C", "18f", 0.0113, 0.124, 0.2453], ["C", "18f", 0.0667, 0.1948, 0.2578], ["P", "18f", 0.0573, 0.4524, 0.8303], ["O", "18f", 0.008, 0.4072, 0.002], ["O", "18f", 0.0118, 0.7558, 0.9545], ["O", "18f", 0.0158, 0.4788, 0.6883]]}}, "notes_on_the_results": {"notes": ["DFT reaches this structure both by itself and after a learned potential has taken the relaxation's first steps. No distortion of lower symmetry was looked for, except any that an order of spins or orbitals brings, so the crystal may be unstable against one.", "Through its 6 O, Pb shares edges with 3 Pb and 1 P, and corners with 4 P. Through its 1 C and 3 O, P shares an edge with 1 Pb, and corners with 4 Pb.", "The formation energy is relative to fcc Pb, H₂ molecules, graphite, black P (measured enthalpies usually start from red P or else from white P, which lies higher) and O₂ molecules.", "The relaxed crystal is itself among the listed phases, and the Materials Project or the COD lists a sample in its space group.", "No moments survive from a start with parallel spins.", "The band gap is indirect, from the zone-boundary point k = (0, 1, 0.5) to a point near k = (1, −0.94, 0.17). The least direct gap lies at the zone-boundary point k = (0, 1, 0.5). Here k is in the reciprocal axes of the conventional cell."]}, "run_times": {"relaxation_and_ground_state": ["The learned potential PET-MAD, first guess at the structure, which DFT may not use (60 atoms): 22 s on 4 vCPUs (AMD EPYC).", "r²SCAN+rVV10 single point, 3 runs (60 atoms): from 16 s (54 k-points) to 20 s (16 k-points, spin-polarised) on 16 vCPUs (AMD EPYC), summing to 54 s.", "r²SCAN+rVV10 single point (60 atoms, 7 k-points): 17 s on 4 vCPUs (AMD EPYC).", "r²SCAN+rVV10 relaxation, 3 runs (60 atoms): from 19 s (7 k-points, 9 steps) to 38 s (16 k-points, 11 steps) on 16 vCPUs (AMD EPYC), summing to 82 s.", "r²SCAN+rVV10 single point with band energies, 3 runs (60 atoms, 16 k-points): from 26 s (bands at 33 k-points) to 32 s (bands at 38 k-points) on 16 vCPUs (AMD EPYC), summing to 89 s.", "r²SCAN+rVV10+SOC single point with band energies (60 atoms, 7 k-points, bands at 9 k-points): 26 s on 16 vCPUs (AMD EPYC).", "Together these used 70 vCPU-minutes."]}}